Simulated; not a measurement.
{"formula": "SrSnO3", "space_group": "Pm-3m", "property": "surface energy and band edges", "of": {"face": "(1 1 0)", "termination": "half a plane of O, with SrSnO at 1.44 Å beneath it as cut"}, "method": {"name": "r²SCAN on a slab, with HSE06 for the band edges that are marked so", "program": "dft", "known_error": "In our tests on ten faces, ionisation energies were on average 0.4 eV off in HSE06 and 0.8 in r²SCAN, and up to 1.1 and 1.7 too low (MgO), and seven faces' affinities 0.3 and 0.4 eV off on average, and up to 0.9 and 1.2; the surface energy is untested."}, "notes": ["The band edges are the crystal's own, and leave out the face's states in the gap.", "The cut leaves half of one plane on each side, and a face that ends in a whole plane can have very different values.", "The cut breaks 25.7 Sr–O (2.87 Å) and 8.6 Sn–O (2.03 Å) bonds per nm², for the two new faces together.", "The slab is bare and stoichiometric. A learned potential (PET-OMat) chose its cut and starting positions, from which r²SCAN relaxed it, with its middle held. A reconstruction may have been missed.", "The values leave out spin–orbit coupling.", "The remaining notes are on the crystal's structure and ground state.", "The gap of an oxide of Zn, Cd, In or tetravalent Sn in r²SCAN is often half the real one."], "caution": "Some of these results are doubtful; see the notes after them.", "structure": {"cell": {"a": 4.06}, "sites": [["Sr", "1a", 0, 0, 0], ["Sn", "1b", 0.5, 0.5, 0.5], ["O", "3c", 0, 0.5, 0.5]], "relaxed_in": "r²SCAN", "starting_structure": "a calculated one from the Materials Project", "slab": {"atoms": 35, "thickness_A": 20.1, "surface_cell": {"a": 4.06, "b": 5.74, "gamma": 90.0}}}, "values": {"surface_energy_J_per_m2": null, "ionisation_energy_eV": 6.54, "electron_affinity_eV": 4.34, "ionisation_energy_hse06_eV": 7.26, "electron_affinity_hse06_eV": 4.11, "gap_at_face_eV": 1.75, "filled_surface_states_above_valence_top_eV": 0.3, "empty_surface_states_below_conduction_bottom_eV": 0.15, "tensile_surface_stress_averaged_over_directions_N_per_m": 1.0, "outer_atoms_move_out_from_slab_middle_A": {"O": -0.46}}, "measured": ["Measured on SrSnO3 (Pnma): ionisation energy 7.923 eV (film, 11 nm, in situ UPS)."], "ground_state": {"method": "r²SCAN", "program": "dft", "energy_above_hull_meV_per_atom": 35, "magnetic_order": "none"}, "notes_on_the_results": {"notes": ["Relaxed in a learned potential, the crystal would itself distort in this face's cell. That may have lowered the surface energy by up to 0.19 J/m², so it isn't given as a value. The slab's free planes may have distorted too, so its other values are less sure.", "The surface energy isn't converged with thickness: a thinner slab gives 1.4 J/m².", "The surface stress isn't converged with thickness: a thinner slab gives 1.7 N/m.", "The remaining notes are on the crystal's structure and ground state.", "The crystal lies 35 meV per atom above another structure of this formula, a measured one (COD 9014162) in space group Pnma."]}, "run_times": {"this_property": ["The learned potential PET-OMat, first guess at the structure, which DFT may not use (5 atoms): 12 s on 4 vCPUs (Intel Xeon).", "The learned potential PET-OMat, screening and relaxations of candidate slabs, 3 runs (at most 128 atoms): from 61 s (1 face) to 4.0 min (7 faces) on 16 vCPUs, summing to 6.1 min.", "r²SCAN single point, 14 runs: from 5 s (5 atoms, 210 k-points) to 64 s (35 atoms, 20 k-points, cell with vacuum) on 4 vCPUs (AMD EPYC), summing to 5.5 min.", "r²SCAN single point, 6 runs (cell with vacuum): from 19 s (60 atoms, 4 k-points) to 2.0 min (45 atoms, 84 k-points) on 16 vCPUs (AMD EPYC), summing to 4.3 min.", "r²SCAN relaxation in a fixed cell (20 atoms, 16 k-points, cell with vacuum, 5 steps): 27 s on 4 vCPUs (AMD EPYC).", "r²SCAN relaxation in a fixed cell, 7 runs (cell with vacuum): from 12 s (25 atoms, 12 k-points, 4 steps) to 63 s (90 atoms, 4 k-points, 8 steps) on 16 vCPUs (AMD EPYC), summing to 3.5 min.", "r²SCAN single point with band energies, 4 runs (cell with vacuum): from 19 s (30 atoms, 49 k-points, bands at 23 k-points) to 3.8 min (90 atoms, 9 k-points, bands at 14 k-points) on 16 vCPUs, summing to 5.9 min.", "r²SCAN single point with band energies, 2 runs (5 atoms, bands at 1 k-point): 4 s (128 k-points) and 4 s (5×5×5 k-mesh) on 4 vCPUs (AMD EPYC).", "HSE06 single point (5 atoms, 128 k-points): 6 s on 16 vCPUs (AMD EPYC).", "HSE06 single point, 3 runs (cell with vacuum): from 69 s (20 atoms, 16 k-points) to 22 min (60 atoms, 4 k-points) on 16 vCPUs (AMD EPYC), summing to 24 min.", "Together these used 12 vCPU-hours.", "These runs were for 4 cuts of its faces together."]}}